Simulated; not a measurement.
{"material": "Al0.83Sc0.17N with La on 12.5% of the cation sites, stress-free", "wanted": "its permittivity, stiffness and piezoelectric constants", "series": ["Wurtzites with 6 La on cation sites, in a cell of 48 formula units, stress-free: the host changes", "Al0.83Sc0.17N with 6 X on cation sites, in a cell of 48 formula units, stress-free: the element X changes", "Al0.83Sc0.17N with n La on cation sites, in a cell of 48 formula units, stress-free: the number n changes"], "method": "Plane-wave PAW DFT in our DFT code, at 0 K, in a neutral periodic cell of 48 formula units, Al34Sc8La6N48, with a smooth cutoff centred at 570 eV (510 in HSE06). Structures were searched with the learned potential PET-MAD, and relaxed on the forces of r²SCAN+rVV10. The cations are in one fixed quasi-random arrangement. The cell's a and c are relaxed, and it keeps its hexagonal shape. Values in r²SCAN, PBEsol, LDA and HSE06 are each relaxed again in that functional, on its own lattice. Gaps are between the last filled and the first empty level on four k-points that include Γ, after a search for lower electronic states. Optical permittivities and Born charges are by perturbation theory, on k-points that our DFT code refines. The ions' harmonic response, the stiffness and the Berry phases are by finite differences on the k-point (¼, ¼, ¼), and in HSE06 on those four points.", "definitions": "Permittivities are relative and at fixed strain, stiffnesses are at fixed field, and piezoelectric constants are the proper ones. All are those of one domain, with no part from moving walls, hopping defects or a change of phase. Axis 3 is c, from a cation to the anion that it bonds along c, and the tensors are averaged about it. d33f = e33/C33 and e31f = e31 − e33·C13/C33 are a clamped film's, kt² = e33²/(e33² + ε₀·ε33·C33), and the sound speed is the longitudinal one at open circuit. The effective polar frequency is that at which one vibration with all the Born charges' strength would give the ions' part of the permittivity. The shifts are means along axis 3, for a field or a strain along it, and linearity is tested only there. Coordinations are Hoppe's effective ones.", "known_errors": ["Mean errors of r²SCAN+rVV10 against measurements at room temperature, with marks that were set beforehand: undoped wurtzites' stiffness, 5% on 15 values (mark 10%); undoped wurtzites' piezoelectric constants, 17% on 6 values (mark 20%); undoped wurtzites' static permittivity, 8% on 5 values (mark 15%); AlScN's stiffness, 5% on 14 values (mark 10%) and 8% on 6 changes with doping (mark 50%); AlScN's piezoelectric constants e, 10% on 11 values (mark 20%) and 22% on 2 changes with doping (mark 50%); AlScN's piezoelectric constants d, 13% on 7 values (mark 30%); d33 in wurtzite alloys other than AlScN, 57% on 4 values (mark 30%), which misses; their gain in d33, 37% on 6 changes with doping (mark 50%); AlN alloys' coupling, 36% on 7 values (mark 30%) and 65% on 2 changes with doping (mark 50%), which misses; AlN alloys' sound speed, 6% on 5 values (mark 7%) and 20% on 3 changes with doping (mark 50%); AlN alloys' static permittivity, 19% on 8 values (mark 20%); wurtzites' optical permittivity, 12% on 11 values (mark 10%) and 37% on 5 changes with doping (mark 50%), which misses.", "For AlN and its alloys alone, the sizes were off by these amounts: static permittivity −35 to +15% (9 values); constants e −13 to +24% (14 values); constants d −22 to +28% (9 values); coupling −4 to +94% (7 values); stiffness −16 to +14% (19 values); optical permittivity −6 to −3% (3 values).", "Most alloys' measured values are films' or resonators', and laboratories differ by up to about half, so that error may not all be the method's. Strained films, GaN's piezoelectric constants and hosts other than AlN, GaN and ZnO weren't checked against measurements.", "Against denser k-meshes, in three alloys, the semilocal permittivities, stiffnesses and e33 moved by 0.2% at most, and the shears' e by under 2%.", "In 8 polar cells VASP, along our DFT code's patterns of shifts, differed on average by 12.6% in the ions' part of ε33, 1.2% in e33 and 0.3% in C33.", "In 12 nitride alloys, the standard deviation between two or three quasi-random arrangements was 0 to 8% in e33, 1 to 12% in d33f and 0 to 5% in ε33."], "phases": {"wurtzite": {"static_permittivity_33": {"r²SCAN+rVV10": 14.8, "r²SCAN": 14.88, "PBEsol": 15.69, "LDA": 15.4, "HSE06": 14.46}, "static_permittivity_11": {"r²SCAN+rVV10": 11.34, "r²SCAN": 11.36, "PBEsol": 12.0, "LDA": 11.84, "HSE06": 10.98}, "optical_permittivity_33": {"r²SCAN+rVV10": 5.47, "r²SCAN": 5.44, "PBEsol": 6.02, "LDA": 5.96, "HSE06": 5.17}, "optical_permittivity_11": {"r²SCAN+rVV10": 5.31, "r²SCAN": 5.28, "PBEsol": 5.82, "LDA": 5.78, "HSE06": 5.01}, "e33_C_per_m2": {"r²SCAN+rVV10": 2.08, "r²SCAN": 2.03, "PBEsol": 2.19, "LDA": 2.28, "HSE06": 2.08}, "e31_C_per_m2": {"r²SCAN+rVV10": -0.64, "r²SCAN": -0.59, "PBEsol": -0.69, "LDA": -0.74, "HSE06": -0.62}, "e15_C_per_m2": {"r²SCAN+rVV10": -0.48, "r²SCAN": -0.45, "PBEsol": -0.5, "LDA": -0.53, "HSE06": -0.45}, "d33_pm_per_V": {"r²SCAN+rVV10": 14.6, "r²SCAN": 13.9, "PBEsol": 17.8, "LDA": 18.3, "HSE06": 14.5}, "d31_pm_per_V": {"r²SCAN+rVV10": -6.0, "r²SCAN": -5.6, "PBEsol": -7.3, "LDA": -7.6, "HSE06": -5.9}, "d15_pm_per_V": {"r²SCAN+rVV10": -6.3, "r²SCAN": -5.8, "PBEsol": -6.9, "LDA": -7.2, "HSE06": -5.6}, "d33f_pm_per_V": {"r²SCAN+rVV10": 8.8, "r²SCAN": 8.57, "PBEsol": 10.12, "LDA": 10.19, "HSE06": 8.84}, "e31f_C_per_m2": {"r²SCAN+rVV10": -1.64, "r²SCAN": -1.55, "PBEsol": -1.83, "LDA": -1.96, "HSE06": -1.63}, "thickness_coupling_kt2_percent": {"r²SCAN+rVV10": 12.3, "r²SCAN": 11.6, "PBEsol": 13.7, "LDA": 14.6, "HSE06": 12.5}, "C33_GPa": {"r²SCAN+rVV10": 236, "r²SCAN": 236, "PBEsol": 216, "LDA": 224, "HSE06": 235}, "C11_GPa": {"r²SCAN+rVV10": 251, "r²SCAN": 251, "PBEsol": 237, "LDA": 247, "HSE06": 254}, "C12_GPa": {"r²SCAN+rVV10": 136, "r²SCAN": 132, "PBEsol": 132, "LDA": 140, "HSE06": 133}, "C13_GPa": {"r²SCAN+rVV10": 114, "r²SCAN": 112, "PBEsol": 113, "LDA": 120, "HSE06": 114}, "C44_GPa": {"r²SCAN+rVV10": 77, "r²SCAN": 78, "PBEsol": 72, "LDA": 74, "HSE06": 80}, "sound_speed_along_c_km_per_s": {"r²SCAN+rVV10": 8.22, "r²SCAN": 8.21, "PBEsol": 7.92, "LDA": 8.0, "HSE06": 8.22}, "gap_eV": {"r²SCAN+rVV10": 2.65, "r²SCAN": 2.68, "PBEsol": 2.21, "LDA": 2.25, "HSE06": 3.51}, "lattice_constants_A": {"r²SCAN+rVV10": [3.295, 5.132], "r²SCAN": [3.3, 5.144], "PBEsol": [3.3, 5.118], "LDA": [3.274, 5.073], "HSE06": [3.298, 5.128]}, "what_explains_them_in_r²SCAN+rVV10": {"c_over_a": 1.557, "mean_u": 0.3902, "least_and_most_buckling_of_a_column_A": [0.31, 0.71], "volume_per_cation_site_A3": 24.13, "density_g_per_cm3": 3.99, "by_element": {"Al": {"coordination": 3.9, "bond_A": 1.918, "bader_charge_e": 2.48, "born_charge_11_33_e": [2.63, 2.76], "shift_against_N_pm_per_MV_per_cm": 0.34, "shift_against_N_pm_per_percent_of_strain": 0.94}, "La": {"coordination": 4.1, "bond_A": 2.333, "bader_charge_e": 1.8, "born_charge_11_33_e": [3.74, 3.9], "shift_against_N_pm_per_MV_per_cm": 0.39, "shift_against_N_pm_per_percent_of_strain": 1.5}, "Sc": {"coordination": 3.9, "bond_A": 2.088, "bader_charge_e": 1.88, "born_charge_11_33_e": [3.14, 3.35], "shift_against_N_pm_per_MV_per_cm": 0.56, "shift_against_N_pm_per_percent_of_strain": 2.63}, "N": {"coordination": 3.5, "bond_A": 1.947, "bader_charge_e": -2.3, "born_charge_11_33_e": [-2.86, -3.0]}}, "largest_shear_stress_that_the_held_shape_leaves_GPa": 0.7, "effective_polar_frequency_11_33_per_cm": [527, 445], "ions'_part_of_the_permittivity_33": {"linear": 9.33, "between fields of ±1 MV/cm": 9.29}, "with_the_ions_clamped": {"e33_C_per_m2": -0.61, "C33_GPa": 363}, "ions'_part_of_e33_C_per_m2": {"linear": 2.69, "between strains of ±0.5%": 2.69}}}}, "changes": {"from": "AlN with Sc on 16.7% of the cation sites, stress-free", "the wurtzite phase's static permittivity along c": {"r²SCAN+rVV10": 3.88, "r²SCAN": 3.94, "PBEsol": 4.03, "LDA": 3.99, "HSE06": 3.6, "methods_agree_on_the_sign": "yes"}, "the wurtzite phase's e33, in C/m²": {"r²SCAN+rVV10": 0.09, "r²SCAN": 0.11, "PBEsol": 0.11, "LDA": 0.1, "HSE06": 0.07, "methods_agree_on_the_sign": "yes"}, "the wurtzite phase's d33 with its plane clamped, in pm/V": {"r²SCAN+rVV10": 1.82, "r²SCAN": 1.86, "PBEsol": 2.13, "LDA": 2.09, "HSE06": 1.73, "methods_agree_on_the_sign": "yes"}, "the wurtzite phase's thickness coupling kt², in %": {"r²SCAN+rVV10": -0.3, "r²SCAN": -0.2, "PBEsol": -0.1, "LDA": -0.3, "HSE06": -0.4, "methods_agree_on_the_sign": "too close to tell"}, "the wurtzite phase's C33, in GPa": {"r²SCAN+rVV10": -49, "r²SCAN": -51, "PBEsol": -44, "LDA": -45, "HSE06": -48, "methods_agree_on_the_sign": "yes"}}, "r²SCAN+rVV10_structure_of_the_wurtzite_phase": {"cell_A": [[9.886, 0.0, 0.0], [0.0, 11.415, 0.0], [0.0, 0.0, 10.263]], "fractional_positions": {"Al": "0.0067 0.9979 0.0044; 0.1690 0.2368 0.0187; 0.9950 0.1552 0.2482; 0.1706 0.4115 0.2339; 0.9907 0.0012 0.4969; 0.0018 0.1460 0.7584; 0.0088 0.4920 0.0219; 0.1727 0.7572 0.9938; 0.1675 0.9292 0.2485; 0.0094 0.5151 0.5031; 0.1568 0.7642 0.5135; 0.0024 0.6784 0.7662; 0.1647 0.9218 0.7530; 0.3288 0.9951 0.0034; 0.4909 0.2466 0.9959; 0.3467 0.1616 0.2433; 0.5045 0.4022 0.2631; 0.5112 0.2344 0.4997; 0.3359 0.1485 0.7610; 0.3350 0.4956 0.0237; 0.4909 0.7615 0.9987; 0.5050 0.9253 0.2490; 0.4949 0.7555 0.4998; 0.5010 0.9195 0.7489; 0.8453 0.2390 0.0053; 0.6653 0.1653 0.2497; 0.6709 0.0056 0.4967; 0.8306 0.2327 0.5011; 0.6678 0.1564 0.7468; 0.8280 0.7651 0.9849; 0.8263 0.9333 0.2442; 0.6551 0.4974 0.4953; 0.6594 0.6823 0.7657; 0.8385 0.9232 0.7617", "La": "0.1743 0.2486 0.4888; 0.1748 0.4127 0.7769; 0.9997 0.6830 0.2402; 0.8354 0.4111 0.7324; 0.6636 0.4849 0.9903; 0.8054 0.7533 0.5182", "Sc": "0.3406 0.9876 0.4912; 0.4927 0.4107 0.7217; 0.3354 0.6842 0.2437; 0.3391 0.5177 0.4692; 0.3379 0.6765 0.7406; 0.6623 0.0059 0.9931; 0.8382 0.4000 0.2625; 0.6526 0.6711 0.2326", "N": "0.0018 0.9984 0.1891; 0.1702 0.2364 0.2086; 0.9778 0.1552 0.4297; 0.1573 0.4422 0.4237; 0.9989 0.9911 0.6890; 0.1682 0.2151 0.7169; 0.0062 0.1582 0.9494; 0.1741 0.4088 0.0073; 0.0045 0.4847 0.2002; 0.1861 0.7824 0.1719; 0.0093 0.6737 0.4651; 0.1472 0.9198 0.4361; 0.0102 0.5317 0.6860; 0.1552 0.7646 0.7020; 0.0055 0.6631 0.9593; 0.1664 0.9201 0.9395; 0.3366 0.0022 0.1940; 0.5044 0.2486 0.1853; 0.3702 0.1529 0.4233; 0.5095 0.3952 0.4525; 0.3343 0.9918 0.6974; 0.4995 0.2235 0.6861; 0.3331 0.1572 0.9519; 0.4558 0.4000 0.9273; 0.3475 0.4924 0.2126; 0.4950 0.7745 0.1795; 0.3227 0.7042 0.4534; 0.5255 0.9099 0.4361; 0.3390 0.5124 0.6668; 0.5172 0.7654 0.6855; 0.3334 0.6601 0.9561; 0.4833 0.9163 0.9346; 0.6601 0.0097 0.1944; 0.8328 0.2273 0.1890; 0.6698 0.1650 0.4386; 0.8342 0.4142 0.4734; 0.6695 0.9940 0.6962; 0.8385 0.2098 0.6831; 0.6675 0.1867 0.9333; 0.8743 0.3962 0.9615; 0.6612 0.4848 0.2133; 0.8077 0.7809 0.1752; 0.6171 0.6467 0.4301; 0.8301 0.9387 0.4299; 0.6488 0.5302 0.6882; 0.8333 0.7564 0.7482; 0.6561 0.6905 0.9499; 0.8463 0.9280 0.9438"}}, "run_times": ["one phase's search with PET-MAD, and its r²SCAN+rVV10 relaxations in our DFT code, 2 runs (96 atoms): 92 to 159 s each on 8 vCPUs (AMD EPYC).", "r²SCAN+rVV10 relaxations and responses to fields and strains, for 1 phase, in our DFT code (96 atoms): 638 s on 16 vCPUs (AMD EPYC).", "the phases relaxed again in r²SCAN, in our DFT code, with steps from PET-MAD (96 atoms): 36 s on 8 vCPUs (AMD EPYC).", "r²SCAN relaxations and responses to fields and strains, for 1 phase, in our DFT code (96 atoms): 431 s on 16 vCPUs (AMD EPYC).", "the phases relaxed again in PBEsol, in our DFT code, with steps from PET-MAD (96 atoms): 36 s on 8 vCPUs (AMD EPYC).", "PBEsol relaxations and responses to fields and strains, for 1 phase, in our DFT code (96 atoms): 470 s on 16 vCPUs (AMD EPYC).", "the phases relaxed again in LDA, in our DFT code, with steps from PET-MAD (96 atoms): 45 s on 8 vCPUs (AMD EPYC).", "LDA relaxations and responses to fields and strains, for 1 phase, in our DFT code (96 atoms): 274 s on 16 vCPUs (AMD EPYC).", "HSE06 relaxations and responses to fields and strains, for 1 phase, in our DFT code (96 atoms): 154 s on one H200."]}